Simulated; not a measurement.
{"formula": "AgGaO2", "space_group": "R-3m", "property": "the thermal expansion, the Grüneisen parameter, and the volume and bulk modulus when warm", "method": {"name": "quasi-harmonic phonons, starting from the crystal as relaxed in r²SCAN", "program": "The DFT code; the learned potential PET-OMAD; the learned potential PET-MAD; the learned potential PET-OMat", "settings": {"functional": "PBEsol", "axes": false}, "run_in": "PBEsol", "by_quantity": ["bulk modulus: PBEsol, Reuss's bound at 300 K, on the crystal relaxed again in that", "Grüneisen parameter: PBEsol, quasi-harmonic to first order, at 300 K, on the crystal relaxed again in that", "heat capacity: PBEsol, quasi-harmonic to first order, at constant pressure, with the electrons' part, if any, at 300 K, on the crystal relaxed again in that", "linear thermal expansion: PBEsol, quasi-harmonic to first order, at 300 K, on the crystal relaxed again in that; a mean over directions", "mean linear thermal expansion: PBEsol, quasi-harmonic to first order, on the crystal relaxed again in that; a mean over directions"], "in_general": "Phonons at a few wavevectors are calculated with the crystal pulled and pushed, after relaxing it in the chosen functional. Grüneisen's relation gives the expansion, at the volume of 0 K. Further anharmonicity and magnetic disorder are left out. For 50 simple crystals at 300 K, PBEsol and r²SCAN were typically 5–10% off measurement, and one time in ten a quarter off (Adachi, 2009; Corruccini and Gniewek, 1961; others). The DFT code gives the forces and stresses. Our own scripts take the compliance and the phonons by finite differences, and sum over the modes. Learned potentials, on structures that they relaxed, usually guide the choice of wavevectors and swelling.", "caveats": ["Learned potentials only chose its wavevectors and screened its stability.", "This first-order formula was chosen here over the full quasi-harmonic one because it matched measured expansions better, and this crystal may have been among those compared."]}, "caution": "Some of these results are doubtful; see the notes after them.", "structure": {"cell": {"a": 2.984, "c": 18.626}, "sites": [["Ag", "3a", 0, 0, 0], ["Ga", "3b", 0, 0, 0.5], ["O", "6c", 0, 0, 0.1128]], "relaxed_in": "r²SCAN", "starting_structure": "a calculated one from the Open Quantum Materials Database"}, "values": {"mean_linear_thermal_expansion_at_300_K_by_PBEsol_in_10⁻⁶/K": 8.8, "mean_linear_thermal_expansion_from_300_to_1000_K_by_PBEsol_in_10⁻⁶/K": 10.3, "mean_Grüneisen_parameter_at_300_K_by_PBEsol": 1.41, "thermal_pressure_coefficient_at_300_K_by_PBEsol_in_MPa/K": 3.9, "Reuss_bulk_modulus_at_300_K_by_PBEsol_in_GPa": "144.7 (and 151.7 at 0 K without vibrations)", "heat_capacity_at_constant_pressure_at_300_K_by_PBEsol_in_J/(K·mol_of_atoms)": 20.2, "volume_at_300_K_with_vibrations_by_PBEsol_in_Å³_per_atom": "12.06 (and 11.91 without them)", "mean_linear_thermal_expansion_at_300_K_in_the_full_quasi-harmonic_approximation_by_PBEsol_in_10⁻⁶/K": 9.2, "share_of_the_positive_part_of_the_expansion_at_300_K_that_modes_with_a_negative_Grüneisen_parameter_cancel_by_PBEsol_in_%": 0}, "notes_on_the_results": {"notes": ["Thermal expansion, quasi-harmonic to first order, in the DFT code with PBEsol, after relaxing the crystal again in that method, to 11.91 Å³ per atom. The phonons are frozen waves at 2 special wavevectors, in supercells of up to 16 atoms, with the crystal pulled and pushed by up to 0.8%. The wavevectors were chosen by the learned potentials PET-OMAD and PET-MAD, which give 9.0 and 9.5 × 10⁻⁶/K for the mean coefficient, on structures that the potentials relaxed and DFT didn't. In our tests such a set typically missed a denser one's mean coefficient by 1%, and one time in ten by 4%.", "At 300 K the mean linear coefficient is 8.8 × 10⁻⁶/K. The mean coefficient is 4.0 at 100 K, 7.2 at 200 K, 9.6 at 400 K, 10.1 at 500 K, 10.5 at 700 K, 10.7 at 1000 K and 10.8 at 1300 K, and averages 10.3 from 300 to 1000 K. The modes and the stiffness are kept as at 0 K, so a real crystal's coefficient usually rises further when hot.", "At 300 K the coefficient is the mean Grüneisen parameter, 1.41, times the heat capacity, 2.77 J/(K cm³), over three times the bulk modulus, 147.4 GPa by Reuss's bound, all at the volume that zero-point motion gives at 0 K. The first two multiply to the thermal pressure coefficient, by which the pressure rises at fixed volume: 3.90 MPa/K. The full quasi-harmonic approximation, which lets the crystal soften as it swells and here, as a simplification, takes each frequency as a straight line in the strain, gives 9.2 × 10⁻⁶/K, and in insulators tends to overshoot.", "The lower half of the modes, at 157 cm⁻¹ on average and with 49% of their kinetic energy on Ag, have a Grüneisen parameter of 1.36, and add 5.0 × 10⁻⁶/K to the mean coefficient. For the upper half (476 cm⁻¹, 94% on O) those are 1.48 and 3.8. In our test, a finer set of wavevectors typically moved such a parameter by under 0.1, but by up to 0.4, and a frequency by up to 6%. No mode at these wavevectors has a negative Grüneisen parameter.", "Zero-point motion changes the static crystal's volume by +0.74%, and warming to 300 K by a further +0.47%, which makes 12.06 Å³ per atom. That takes the bulk modulus from the static crystal's 151.7 GPa to 144.7. The heat capacity at 300 K is 20.0 J/(K·mol of atoms) at constant volume, and 20.2 at constant pressure.", "The calculated modes' frequencies follow, in cm⁻¹ at the volume of 0 K, with each one's Grüneisen parameter under an even pressure in brackets. At q = (1/4, 0, 1/4), which stands for 50.0% of the zone: 67 (1.18), 73 (0.21), 97 (2.20), 137 (0.65), 226 (1.50), 246 (1.12), 340 (1.56), 403 (1.47), 408 (1.69), 495 (1.41), 555 (1.35), 621 (1.24). At q = (1/4, 1/4, 3/4), which stands for 50.0% of the zone: 92 (2.04), 109 (2.63), 134 (1.03), 173 (1.20), 230 (1.08), 295 (1.41), 391 (1.72), 406 (1.59), 431 (1.72), 505 (1.25), 555 (1.27), 604 (1.29). Here q is in the reciprocal axes of the conventional cell.", "In DFT the crystal is stable at the wavevectors that were calculated, near the volume that zero-point motion gives it, and hasn't been tested elsewhere. It is stable throughout the zone in the learned potentials PET-OMAD, PET-MAD and PET-OMat, on structures that the potentials relaxed and DFT didn't. Left out are defects, melting and other changes of phase, and any anharmonicity beyond the modes' shift with strain."], "on_the_method": {"caveats": ["The wavevectors were chosen by the learned potentials PET-OMAD and PET-MAD, which give 9.0 and 9.5 × 10⁻⁶/K for the mean coefficient, on structures that the potentials relaxed and DFT didn't. In our tests such a set typically missed a denser one's mean coefficient by 1%, and one time in ten by 4%.", "For the upper half (476 cm⁻¹, 94% on O) those are 1.48 and 3.8. In our test, a finer set of wavevectors typically moved such a parameter by under 0.1, but by up to 0.4, and a frequency by up to 6%."]}}, "run_times": {"this_calculation": ["PBEsol single point, 12 runs (4 atoms): from 4 s (256 k-points) to 6 s (1,323 k-points) on 4 vCPUs, summing to 52 s.", "PBEsol single point, 20 runs (16 atoms): from 11 s (288 k-points) to 41 s (280 k-points) on 16 vCPUs, summing to 7.6 min.", "PBEsol relaxation (4 atoms, 400 k-points, 6 steps): 10 s on 4 vCPUs (Intel Xeon).", "The learned potential PET-OMAD, relaxation, and quasi-harmonic phonons in supercells (4-atom unit cell): 27 s on 4 vCPUs (Intel Xeon).", "The learned potential PET-MAD, relaxation, and quasi-harmonic phonons in supercells (4-atom unit cell): 31 s on 4 vCPUs (Intel Xeon).", "The learned potential PET-OMat, relaxation, and quasi-harmonic phonons in supercells (4-atom unit cell): 28 s on 4 vCPUs (Intel Xeon).", "Together these used 2.2 vCPU-hours."]}}